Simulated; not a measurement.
{"formula": "Ca4Nb2O9", "space_group": "P2_1/c", "property": "doping limits", "method": {"name": "r²SCAN supercells of the charged native defects, at one k-point, corrected for their size, and set against HSE06's band edges", "program": "VASP 6.6.1, with our DFT code for the band edges and the permittivity, and pydefect 0.10.1 for the correction", "known_error": "Where two crystals' limits differed by 0.75 eV or more, the one with the lower value had reached the higher measured carrier density in 26 of 26 p-type pairs, mostly against three oxides, and 36 of 47 n-type ones, and in wide gaps the limits can be too hopeful by 0.7 eV or more."}, "notes": ["The limits are from vacancies of Ca, Nb and O; interstitial Ca, Nb and O; the antisites O on Ca, O on Nb, Ca on O, Nb on O, Nb on Ca and Ca on Nb. Of the sites of Ca and O, only three each were calculated. Net charges are in brackets, with any spin. With its electrons paired, each is taken at its usual charges, or, if it has none, at growing charges of both signs, up to one that is too great for it, and beyond 4 only as far as its ions' full charges lead. Unpaired electrons are tried where one of those states has a level for them. A listed state needn't be the defect's stable one anywhere in the gap, and at a high charge may include carriers that the host traps beside it. The supercell has 120 atoms, and its images lie 11.0 Å apart. There, at one mean-value k-point, away from Γ, VASP relaxed 131 defect structures with PBEsol, and then, with r²SCAN, each defect's best at each charge that it held. A relaxation stops, often at its first step in the second functional, once it is predicted to gain under 4 meV more in the first or 8 meV in the second, and that gain is counted. One that runs out of steps may have up to 50 meV left. The size correction (after Kumagai and Oba) uses a static permittivity of 21 to 51 by axis.", "A limit is the Fermi level at which the first of these native defects costs nothing, and says nothing of whether a dopant dissolves or is shallow.", "Aligned by the mean electrostatic potential, HSE06's valence-band top lies 0.73 eV below r²SCAN's, and its conduction-band bottom 0.36 eV above r²SCAN's, whose gap is 3.86 eV with the supercell's settings. HSE06 can make a gap this wide too narrow, and both limits too hopeful. In our tests the limits were up to 0.7 eV too hopeful in main-group oxides and nitrides, and the gaps fell shortest in salts, while those of titanates and a tantalate were about right. The chemical potentials are bounded by the crystal's competing phases, calculated in our DFT code with r²SCAN at 0 K, and by O₂ at 1000 K and 1 bar, with free energies from CODATA and the NIST-JANAF tables. Any lower form of its own formula is ignored.", "The remaining notes are on the crystal's structure and ground state.", "In a wide-gap oxide of Ti, V, Nb, Ta, Mo or W, the gap in r²SCAN is typically 0 to 15% below the measured edge of absorption, by our tests."], "caution": "Some of these results are doubtful; see the notes after them.", "structure": {"cell": {"a": 9.82, "b": 5.522, "c": 17.049, "beta": 123.98}, "sites": [["Ca", "2a", 0, 0, 0], ["Ca", "2d", 0.5, 0, 0.5], ["Ca", "4e", 0.0449, 0.0204, 0.3917], ["Ca", "4e", 0.2865, 0.5022, 0.7705], ["Ca", "4e", 0.3776, 0.0165, 0.0738], ["Nb", "4e", 0.1768, 0.5103, 0.3371], ["Nb", "4e", 0.3301, 0.5082, 0.1621], ["O", "4e", 0.0474, 0.7005, 0.7502], ["O", "4e", 0.1244, 0.616, 0.4246], ["O", "4e", 0.1714, 0.1699, 0.5515], ["O", "4e", 0.1995, 0.7019, 0.6291], ["O", "4e", 0.2232, 0.0926, 0.7342], ["O", "4e", 0.2636, 0.2096, 0.4026], ["O", "4e", 0.3798, 0.6778, 0.3989], ["O", "4e", 0.4435, 0.6183, 0.1066], ["O", "4e", 0.479, 0.2133, 0.2175]], "relaxed_in": "r²SCAN", "starting_structure": "a calculated one from the Materials Project"}, "values": {"host_band_gap_eV": 4.95, "p_type_limit_above_valence_band_eV": 2.03, "n_type_limit_below_conduction_band_eV": 0.18, "growth_for_these_limits": "the best for each doping", "are_only_lower_bounds": true}, "ground_state": {"method": "r²SCAN", "program": "our DFT code", "energy_above_hull_meV_per_atom": 0, "magnetic_order": "none"}, "notes_on_the_results": {"notes": ["p-type limit: 2.03 eV, counted from the valence-band top into the gap. With the Fermi level there, Nb on Ca (3+) costs nothing. This is in the growth that favours p-type doping most, with chemical potentials, counted from the elements at 0 K, of −5.34 eV for Ca, −8.70 eV for Nb and −1.10 eV for O, in equilibrium with O₂ gas at 1000 K and 1 bar and solid CaO from the Materials Project.", "In that growth, with the Fermi level at the valence-band top, the formation energies, in the order in which the donors would pin it, are −6.08 eV for Nb on Ca (3+), −2.69 eV for the O vacancy (2+), −2.07 eV for Nb on Ca (2+, spin 1/2), −5.17 eV for interstitial Nb (5+), −6.88 eV for Nb on O (7+), −2.78 eV for Ca on O (4+), −3.94 eV for Nb on O (6+, spin 1/2), −1.72 eV for interstitial Nb (4+, spin 1/2), −0.28 eV for interstitial Ca (2+), −0.08 eV for O on Ca (4+), −0.05 eV for Nb on O (5+), 0.70 eV for O on Ca (3+, spin 1/2), 0.97 eV for Ca on O (3+, spin 1/2), 3.01 eV for Nb on O (4+, spin 1/2), 1.12 eV for the O vacancy (+, spin 1/2), 2.49 eV for O on Ca (2+), 6.38 eV for Nb on O (3+, spin 1), 4.48 eV for O on Nb (2+, spin 1/2), 4.91 eV for Ca on O (2+), 3.12 eV for O on Ca (+, spin 1/2), 9.89 eV for Nb on O (2+, spin 1/2), 5.61 eV for O on Nb (+) and 13.86 eV for Nb on O (+). Nb on Ca (3+) has 6 O at 1.98 to 2.08 Å, where Ca had 6 O at 2.28 Å.", "n-type limit: 0.18 eV, counted from the conduction-band bottom into the gap. With the Fermi level there, the Ca vacancy (2−) costs nothing. By HSE06's edges that is too near the edge to tell whether n-type doping is hindered. This is in the growth that favours n-type doping most, with chemical potentials, counted from the elements at 0 K, of −2.01 eV for Ca, −0.39 eV for Nb and −4.42 eV for O, in equilibrium with solid CaO from the Materials Project and solid CaNb₂O₄ from the Materials Project.", "In that growth, with the Fermi level at the conduction-band bottom, the formation energies, in the order in which the acceptors would pin it, are −0.35 eV for the Ca vacancy (2−), −0.33 eV for Ca on Nb (3−), 1.05 eV for the Nb vacancy (5−), 1.06 eV for O on Ca (4−), 0.84 eV for interstitial O (2−), 3.29 eV for the Nb vacancy (4−, spin 1/2), 3.03 eV for O on Ca (3−, spin 1/2), 5.52 eV for O on Nb (5−), 2.57 eV for Ca on Nb (2−, spin 1/2), 7.49 eV for O on Nb (4−, spin 1/2), 4.88 eV for O on Ca (2−), 3.31 eV for interstitial O (−, spin 1/2), 3.34 eV for the Ca vacancy (−, spin 1/2), 10.13 eV for O on Nb (3−), 12.06 eV for O on Nb (2−, spin 1/2), 6.47 eV for Nb on O (−), 8.43 eV for O on Ca (−, spin 1/2) and 15.09 eV for O on Nb (−). Around the Ca vacancy (2−), its 6 nearest O (at first 2.27 to 2.69 Å away) move by 0.1 to 0.3 Å outwards.", "The O vacancy (3+) and O on Nb (3+) are left out, since each doesn't hold that charge here, and takes electrons from the valence band or from distant atoms. O on Nb (7−), O on Nb (6−), Ca on O (2−), Ca on O (−), Nb on O (3−) and Nb on O (2−) are left out, since each doesn't hold that charge here, and gives electrons to the conduction band or to distant atoms. Whether a defect holds a charge was tested only in PBEsol or r²SCAN, so a state that is left out might be held with the Fermi level between r²SCAN's band edge and HSE06's. The n-type limit lies beyond r²SCAN's own band edge, so such a state could pin the Fermi level sooner.", "A self-trapped electron in the perfect crystal, which isn't counted here, costs nothing with the Fermi level 0.40 eV below the conduction-band bottom, so by this method it pins the Fermi level there first."]}, "run_times": {"this_property": ["Our DFT code, r²SCAN single point (60 atoms, 16 k-points): 16 s on 16 vCPUs (AMD EPYC).", "Our DFT code, HSE06 single point with band energies (60 atoms, 8 k-points, bands at 4 k-points): 5.8 min on 32 vCPUs (AMD EPYC).", "Our DFT code, r²SCAN single point with band energies (60 atoms, 30 k-points, bands at 4 k-points): 19 s on 16 vCPUs (AMD EPYC).", "Our DFT code, r²SCAN DFPT Γ-point phonons, permittivity and Born charges with their ground state (60 atoms, 16 k-points, further k-points of its own for the field's response): 6.7 min on 16 vCPUs (AMD EPYC).", "pydefect, finite-size charge corrections, 173 runs: 2 to 4 s each on 4 vCPUs, summing to 8.0 min.", "Its runs, timed or not, include those on the perfect crystal, and any on an element, but not those behind its hull of competing phases."]}}